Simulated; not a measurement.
{"material": "amorphous Hf₈₀Al₁₁Zr₉ oxynitride with 19% N", "nominal_atomic_percent": {"Al": 3.96, "Hf": 28.82, "N": 12.16, "O": 51.82, "Zr": 3.24}, "how_its_cells_were_made": "The learned potential PET-MAD-S 1.6 cooled 6 melts of about 99 atoms (starting temperature 4400 to 4500 K) at 97 to 290 K/ps, with its pressure corrected to DFT's, to 45% of their starting temperature, and then to 300 K in a few ps. VASP, in r²SCAN+rVV10 without spin, then relaxed each glass's atoms and volume at 0 K. Springs kept the hot anions from pairing. So fast a quench leaves more disorder than a real glass has, and the composition may really crystallise or unmix.", "cell": "Number 6 of 6. One cell's values scatter about the glass's.", "atoms_in_the_cell": {"Al": 4, "Hf": 28, "N": 12, "O": 50, "Zr": 3}, "structure": {"method": "A learned potential's quench, last relaxed in r²SCAN+rVV10 by our DFT code.", "cubic_cell_side_angstrom": 10.578, "positions_angstrom": {"Al": [[1.31, 2.05, 8.33], [4.2, 3.73, 1.31], [4.95, 10.06, 5.1], [0.31, 9.33, 4.4]], "Hf": [[10.11, 0.76, 2.28], [6.83, 0.36, 7.57], [3.67, 2.94, 5.57], [10.38, 9.52, 7.83], [6.2, 3.88, 9.31], [9.13, 5.97, 3.99], [10.4, 1.34, 5.88], [6.3, 4.82, 3.77], [4.24, 1.01, 10.34], [9.04, 5.08, 0.83], [9.07, 2.01, 9.28], [7.09, 1.8, 1.38], [4.78, 8.34, 8.62], [5.66, 9.52, 2.1], [1.93, 6.67, 6.16], [7.79, 7.3, 6.75], [7.46, 2.43, 5.0], [4.91, 5.72, 6.41], [2.9, 5.62, 9.13], [1.92, 9.18, 0.18], [10.1, 4.41, 6.6], [1.37, 6.11, 1.28], [7.97, 9.83, 4.53], [8.3, 9.08, 10.2], [3.28, 0.38, 7.42], [10.47, 6.67, 9.04], [5.99, 6.6, 0.96], [1.37, 2.93, 0.49]], "N": [[1.77, 7.06, 10.0], [1.14, 0.4, 7.41], [10.36, 5.46, 2.46], [1.25, 0.11, 1.49], [0.23, 4.71, 10.4], [10.26, 2.73, 7.7], [5.47, 2.89, 0.28], [0.49, 2.68, 2.31], [3.36, 9.76, 9.28], [6.95, 8.36, 0.97], [8.54, 4.29, 5.04], [5.58, 3.74, 5.43]], "O": [[7.01, 0.34, 2.85], [0.06, 9.19, 9.85], [9.32, 6.99, 0.13], [4.76, 7.61, 2.23], [2.99, 4.83, 5.87], [9.03, 1.31, 4.12], [4.66, 4.61, 8.29], [9.03, 5.77, 7.61], [2.89, 2.84, 3.75], [3.77, 0.86, 5.46], [8.74, 7.69, 4.93], [4.63, 9.44, 6.79], [2.7, 2.42, 7.2], [6.31, 0.69, 5.48], [7.11, 5.36, 10.32], [0.33, 1.7, 9.93], [1.8, 8.0, 1.89], [8.36, 3.11, 0.33], [8.74, 0.54, 0.71], [3.44, 6.92, 7.64], [8.84, 8.08, 8.43], [6.52, 9.37, 8.98], [7.25, 2.46, 8.43], [8.69, 0.11, 8.68], [2.44, 5.68, 2.98], [9.61, 9.47, 3.18], [6.15, 9.03, 4.15], [1.02, 0.39, 4.19], [0.38, 5.67, 5.14], [3.77, 10.2, 1.28], [0.63, 3.07, 5.3], [5.06, 4.96, 2.21], [1.23, 5.35, 7.81], [1.49, 8.11, 4.71], [6.5, 6.26, 5.21], [3.8, 9.71, 3.68], [8.42, 1.38, 6.47], [3.83, 7.03, 5.18], [7.46, 9.27, 6.5], [5.01, 1.13, 8.33], [0.7, 7.81, 7.39], [6.07, 6.91, 7.64], [2.66, 2.12, 9.56], [6.03, 0.36, 0.52], [2.86, 4.62, 0.47], [6.93, 2.99, 3.05], [7.64, 5.8, 2.5], [4.62, 6.83, 10.05], [9.9, 9.83, 5.8], [3.28, 2.2, 1.42]], "Zr": [[2.63, 0.77, 2.85], [3.18, 7.67, 3.42], [1.18, 4.08, 3.68]]}}, "density": {"method": "The volume that VASP's r²SCAN+rVV10 gave after the learned potential's quench.", "known_error": "It was 4% from the measured density (root mean square) in 45 oxide glasses and dense films.", "g_per_cm3": 8.91}, "thermal_conductivity": {"method": "Calculated by the harmonic theory of Allen and Feldman, in r²SCAN+rVV10 without spin, by our plane-wave PAW DFT code. That relaxed the cell's atoms again at its volume, to 0.003 eV/Å, and found its force constants by perturbation theory, at 500 eV and Γ. They were interpolated to 4×4×4 wavevectors, with the long-ranged forces of the Born charges. A mode's diffusivity sums its couplings to the others by the heat flux, and we gave that sum's delta function a Gaussian's standard deviation of 1.2 meV, which is four spacings of the lower half of the modes. The modes have Bose–Einstein statistics, and the structure is frozen at every temperature. Anharmonicity, the long free paths of sound waves, any electrons' heat and a film's interfaces are left out.", "known_error": "It usually reads low, and it failed its check on films. For about 55 bulk oxide glasses at room temperature, it gave a median 0.8 of the measured value, and 0.65 to 1.1 for eight in ten. About a quarter of those were measured as diffusivities, which we multiplied by our own heat capacities. For 19 oxide and nitride films the median was 0.8 too, but that range was 0.5 to 1.6, and it predicted the changes between one laboratory's films no better than assuming none. In–Zn and In–Ga–Zn oxides read 0.45 to 0.75, and no oxide of Hf or Zr could be checked. Other temperatures are nearly unchecked, and the cold values can be much lower still, as Si₃N₄'s was at 100 K.", "at_300_k_w_per_m_k": 0.847, "along_x_y_and_z_at_300_k_w_per_m_k": [0.819, 0.827, 0.896], "by_temperature_w_per_m_k": {"100 K": 0.401, "150 K": 0.56, "200 K": 0.685, "250 K": 0.779, "300 K": 0.847, "400 K": 0.935, "500 K": 0.984, "600 K": 1.01}}, "dielectric_response": {"method": "Perturbation theory in r²SCAN+rVV10 by our DFT code, on a shifted 2×2×2 mesh, with the ions' part from the harmonic modes at Γ. One soft mode can dominate that part in a cell.", "known_error": "These weren't themselves checked against measurements. In 356 oxide cells both constants were a median 2% above those of a method in VASP, whose static constant erred by about 25% against measured oxides. That one was 1.6 to 1.8 times too high for five of nine films with much La or Zr, and only 0.4 to 0.6 of the four highest measured constants, those of Nb₂O₅, SrTa₂O₆, LaLuO₃ and a bismuth borate.", "electronic_dielectric_constant": 4.94, "static_dielectric_constant": 21.2, "mean_born_charges_e": {"Al": 3.03, "Hf": 4.9, "N": -3.11, "O": -2.55, "Zr": 5.12}}, "notes_on_the_results": {"remarks": ["1 of the 6 melts showed Bragg peaks at first, and ended amorphous only when cooled again, faster."]}, "run_times": ["r²SCAN+rVV10 relaxation, perturbation theory with a field and Allen–Feldman sums in our DFT code (97 atoms): 784 s on 16 vCPUs (AMD EPYC)."]}